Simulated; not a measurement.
{"series": "On fluorides and fluorinated surfaces, a metal atom takes 4 NMe₂ in exchange for the surface's halide", "what_changes": "the surface", "about": "These values are gathered from the members' own records, and the series may have further members that aren't given here. A pair of members is compared in the methods that have both. The methods disagree on it if two put it in opposite orders, each by more than any stated margin, and it's otherwise too close to tell if one is within that margin. Signs are counted likewise. A percentage is null where the mean size is within the margin. Agreement between methods doesn't show that they're right.", "quantities": [{"quantity": "the energy to take up the last ligand from its acid, in eV", "methods_and_checks": ["A model of a step in thermal atomic layer etching. Materials and reagents are varied systematically, so this pair needn't be a known or workable etch. Each value is the energy of its equation's right side less the left, so a large positive one is a very unfavourable step. What isn't in square brackets is a gas. Each gas is the one written molecule, though some would condense or form dimers, as those of Al and Ga do strongly. Plane-wave PAW DFT, with no zero-point terms. Learned potentials proposed the structures, r²SCAN+rVV10 converged them, and any other method is a single point on those. RPBE has no dispersion term, so can put a state that dispersion binds, as it does a large adsorbed molecule, far too high. This sort missed our check against the temperatures at which chlorosilanes and TiCl₄ begin to etch fluoride powders, which tests only an order. Over 17 cases, the energy of an atom's whole removal from one flat face in r²SCAN+rVV10 put 28 of 38 like pairs (74%) in the measured order, where the mark was 75% and chance gives 50%. Those cases rest on seven slabs, and no other ligand or sort of surface was tested. With two or more ligands on the atom, one search alone can miss a far lower form. "], "members": [{"member": "HfF₄(-111)", "note": "[Hf with 3 NMe₂] + HNMe₂ → [Hf with 4 NMe₂] + HF. NMe₂ is dimethylamide. By a learned potential, the surface with 3 NMe₂ on its Hf atom and 3 F fewer is metastable by about 0.6 eV. This slab ends otherwise than ZrF₄'s of the same face, with two terminal F on the site for one, so their difference isn't the element's.", "r²SCAN+rVV10": 2.29, "HSE06-D3(BJ)": 2.3, "rev-vdW-DF2": 2.34, "RPBE": 3.44, "ωB97M-V": 2.19}, {"member": "HfF₄(100)", "note": "[Hf with 3 NMe₂] + HNMe₂ → [Hf with 4 NMe₂] + HF. With 3 NMe₂, the Hf atom has moved 2.7 Å from its site, and is already partly removed. With 4 NMe₂, the Hf atom has moved 2.7 Å from its site, and is already partly removed. NMe₂ is dimethylamide. By a learned potential, the surface with 3 NMe₂ on its Hf atom and 3 F fewer is metastable by about 0.6 eV.", "r²SCAN+rVV10": 1.2, "HSE06-D3(BJ)": 1.13, "rev-vdW-DF2": 1.19, "RPBE": 1.87, "ωB97M-V": 1.13}, {"member": "HfF₄(100) with one added HfF₄ unit", "note": "[Hf with 3 NMe₂] + HNMe₂ → [Hf with 4 NMe₂] + HF. It starts from a rebuilt surface, 0.09 eV below the prepared one in r²SCAN+rVV10, in which the Hf atom has 6 F as neighbours. HSE06-D3(BJ), rev-vdW-DF2 and above all RPBE put the prepared surface below the rebuilt one, which shifts their values wherever only one side is rebuilt. With 3 NMe₂, the Hf atom has moved 2.3 Å from its place in the rebuilt surface, and is already partly removed. With 4 NMe₂, the Hf atom has moved 2.8 Å from its place in the rebuilt surface, and is already partly removed. NMe₂ is dimethylamide.", "r²SCAN+rVV10": 1.41, "HSE06-D3(BJ)": 1.31, "rev-vdW-DF2": 1.36, "ωB97M-V": 1.38}, {"member": "SnF₄(001)", "note": "[Sn with 3 NMe₂] + HNMe₂ → [Sn with 4 NMe₂] + HF. With 3 NMe₂, the Sn atom has moved 2.1 Å from its site, and is already partly removed. With 4 NMe₂, the Sn atom has moved 3.3 Å from its site, and is already partly removed. NMe₂ is dimethylamide. By a learned potential, the surface with 3 NMe₂ on its Sn atom and 3 F fewer is metastable by about 1.9 eV.", "HSE06-D3(BJ)": 0.51, "rev-vdW-DF2": 0.75, "RPBE": 1.18}, {"member": "amorphous HfF₄", "note": "[Hf with 3 NMe₂] + HNMe₂ → [Hf with 4 NMe₂] + HF. With 4 NMe₂, the Hf atom has moved 4.4 Å from its site, and is already partly removed. NMe₂ is dimethylamide. By a learned potential, the surface with 3 NMe₂ on its Hf atom and 3 F fewer is metastable by about 0.5 eV. Its own record lists a doubt.", "r²SCAN+rVV10": 2.2, "HSE06-D3(BJ)": 1.71, "rev-vdW-DF2": 1.68, "ωB97M-V": 2.19}, {"member": "amorphous HfOF₂", "note": "[Hf with 3 NMe₂] + HNMe₂ → [Hf with 4 NMe₂] + HF. It starts from a rebuilt surface, 0.24 eV below the prepared one in r²SCAN+rVV10, in which the Hf atom has moved 2.1 Å and has 6 F and 1 O as neighbours. With 3 NMe₂, 1 of the surface's own F has gone to a new site, and that state's energy includes this, on which the methods can differ much. With 4 NMe₂, 1 of the surface's own F has gone to a new site, and that state's energy includes this, on which the methods can differ much. NMe₂ is dimethylamide. Its own record lists a doubt.", "HSE06-D3(BJ)": 1.77, "rev-vdW-DF2": 1.84, "RPBE": 3.11, "ωB97M-V": 1.68}, {"member": "amorphous HfO₂ with 6.7 F per nm²", "note": "[Hf with 3 NMe₂] + HNMe₂ → [Hf with 4 NMe₂] + HF. It starts from a rebuilt surface, 0.21 eV below the prepared one in r²SCAN+rVV10, in which the Hf atom has 5 F and 1 O as neighbours. An O and an F beside that atom have traded sites. With 4 NMe₂, 1 of the surface's own O has changed site. That state's energy includes this, on which the methods can differ much. NMe₂ is dimethylamide. By a learned potential, the surface with 4 NMe₂ on its Hf atom and 4 F fewer is metastable by about 0.8 eV. The whole face can rebuild to a lower form. Its own record lists a doubt.", "r²SCAN+rVV10": 2.49, "HSE06-D3(BJ)": 2.32, "rev-vdW-DF2": 2.21, "RPBE": 2.35, "ωB97M-V": 2.47}, {"member": "amorphous ZrF₄", "note": "[Zr with 3 NMe₂] + HNMe₂ → [Zr with 4 NMe₂] + HF. With 3 NMe₂, the Zr atom has moved 2.7 Å from its site. With 4 NMe₂, the Zr atom has moved 3.0 Å from its site. NMe₂ is dimethylamide. By a learned potential, the surface with 3 NMe₂ on its Zr atom and 3 F fewer is metastable by about 0.8 eV. Its own record lists a doubt.", "r²SCAN+rVV10": 1.72, "HSE06-D3(BJ)": 1.82, "rev-vdW-DF2": 1.84, "ωB97M-V": 1.68}, {"member": "fluorinated anatase TiO₂(101), with 10.3 F per nm²", "note": "[Ti with 3 NMe₂] + HNMe₂ → [Ti with 4 NMe₂] + HF. With 3 NMe₂, 1 of the surface's own O has changed site. That state's energy includes this, on which the methods can differ much. With 3 NMe₂, the Ti atom has moved 2.7 Å from its site, and is already partly removed. With 4 NMe₂, 1 of the surface's own O has changed site. That state's energy includes this, on which the methods can differ much. With 4 NMe₂, the Ti atom has moved 4.1 Å from its site, and is already partly removed. With 4 NMe₂, a ligand is mainly bonded to a neighbouring Ti atom. NMe₂ is dimethylamide. By a learned potential, the surface with 3 NMe₂ on its Ti atom and 3 F fewer is metastable by about 0.7 eV. Its own record lists a doubt.", "r²SCAN+rVV10": 1.29, "HSE06-D3(BJ)": 1.18, "rev-vdW-DF2": 1.26, "RPBE": 2.01}, {"member": "fluorinated monoclinic HfO₂(-111), with 18.3 F per nm²", "note": "[Hf with 3 NMe₂] + HNMe₂ → [Hf with 4 NMe₂] + HF. It starts from a rebuilt surface, 1.19 eV below the prepared one in r²SCAN+rVV10, in which the Hf atom has already come out onto the surface, 6.3 Å from its site, and has 6 F as neighbours. An O and an F have also traded sites 8 Å from that atom, which gives 0.2 eV of that gain. With 3 NMe₂, 1 of the surface's own O has changed site. That state's energy includes this, on which the methods can differ much. With 3 NMe₂, the Hf atom has moved 6.2 Å from its place in the rebuilt surface. With 4 NMe₂, 1 of the surface's own O has changed site. That state's energy includes this, on which the methods can differ much. With 4 NMe₂, the Hf atom has moved 6.2 Å from its place in the rebuilt surface. NMe₂ is dimethylamide. The whole face can rebuild to a lower form. Its own record lists a doubt.", "r²SCAN+rVV10": 1.34, "HSE06-D3(BJ)": 1.25, "rev-vdW-DF2": 1.29, "ωB97M-V": 1.26}, {"member": "fluorinated monoclinic ZrO₂(-111), with 18.0 F per nm²", "note": "[Zr with 3 NMe₂] + HNMe₂ → [Zr with 4 NMe₂] + HF. It starts from a rebuilt surface, 0.85 eV below the prepared one in r²SCAN+rVV10, in which the Zr atom has already come out onto the surface, 6.4 Å from its site, and has 6 F as neighbours. An O and an F have also traded sites 8 Å from that atom, which gives 0.2 eV of that gain. With 3 NMe₂, 1 of the surface's own O has changed site. That state's energy includes this, on which the methods can differ much. With 3 NMe₂, the Zr atom has moved 6.3 Å from its place in the rebuilt surface. With 4 NMe₂, 1 of the surface's own O has changed site. That state's energy includes this, on which the methods can differ much. With 4 NMe₂, the Zr atom has moved 6.2 Å from its place in the rebuilt surface. NMe₂ is dimethylamide. The whole face can rebuild to a lower form. Its own record lists a doubt.", "r²SCAN+rVV10": 1.31, "HSE06-D3(BJ)": 1.23, "rev-vdW-DF2": 1.27, "ωB97M-V": 1.27}, {"member": "fluorinated rutile SnO₂(110), with 9.3 F per nm²", "note": "One of its states wasn't found as a sound minimum, though it may have one."}, {"member": "β-ZrF₄(-111)", "note": "[Zr with 3 NMe₂] + HNMe₂ → [Zr with 4 NMe₂] + HF. With 3 NMe₂, the Zr atom has moved 2.7 Å from its site, and is already partly removed. With 4 NMe₂, the Zr atom has moved 2.6 Å from its site, and is already partly removed. NMe₂ is dimethylamide. By a learned potential, the surface with 3 NMe₂ on its Zr atom and 3 F fewer is metastable by about 0.8 eV.", "r²SCAN+rVV10": 1.38, "HSE06-D3(BJ)": 1.13, "rev-vdW-DF2": 1.2, "RPBE": 1.76, "ωB97M-V": 1.3}, {"member": "β-ZrF₄(100)", "note": "[Zr with 3 NMe₂] + HNMe₂ → [Zr with 4 NMe₂] + HF. With 3 NMe₂, the Zr atom has moved 2.7 Å from its site, and is already partly removed. With 4 NMe₂, the Zr atom has moved 2.7 Å from its site, and is already partly removed. NMe₂ is dimethylamide. By a learned potential, the surface with 4 NMe₂ on its Zr atom and 4 F fewer is metastable by about 0.2 eV.", "r²SCAN+rVV10": 1.2, "HSE06-D3(BJ)": 1.12, "rev-vdW-DF2": 1.18, "RPBE": 1.82, "ωB97M-V": 1.14}, {"member": "β-ZrF₄(100) with one added ZrF₄ unit", "note": "[Zr with 3 NMe₂] + HNMe₂ → [Zr with 4 NMe₂] + HF. It starts from a rebuilt surface, 0.06 eV below the prepared one in r²SCAN+rVV10, in which the Zr atom has 6 F as neighbours. HSE06-D3(BJ), rev-vdW-DF2 and above all RPBE put the prepared surface below the rebuilt one, which shifts their values wherever only one side is rebuilt. With 3 NMe₂, the Zr atom has moved 2.3 Å from its place in the rebuilt surface, and is already partly removed. With 4 NMe₂, the Zr atom has moved 2.8 Å from its place in the rebuilt surface, and is already partly removed. NMe₂ is dimethylamide.", "r²SCAN+rVV10": 1.46, "HSE06-D3(BJ)": 1.35, "rev-vdW-DF2": 1.41, "RPBE": 1.97}]}, {"quantity": "the energy for the atom to leave with its ligands, in eV", "methods_and_checks": ["A model of a step in thermal atomic layer etching. Materials and reagents are varied systematically, so this pair needn't be a known or workable etch. Each value is the energy of its equation's right side less the left, so a large positive one is a very unfavourable step. What isn't in square brackets is a gas. Each gas is the one written molecule, though some would condense or form dimers, as those of Al and Ga do strongly. Plane-wave PAW DFT, with no zero-point terms. Learned potentials proposed the structures, r²SCAN+rVV10 converged them, and any other method is a single point on those. RPBE has no dispersion term, so can put a state that dispersion binds, as it does a large adsorbed molecule, far too high. This sort missed our check against the temperatures at which chlorosilanes and TiCl₄ begin to etch fluoride powders, which tests only an order. Over 17 cases, the energy of an atom's whole removal from one flat face in r²SCAN+rVV10 put 28 of 38 like pairs (74%) in the measured order, where the mark was 75% and chance gives 50%. Those cases rest on seven slabs, and no other ligand or sort of surface was tested. With two or more ligands on the atom, one search alone can miss a far lower form. "], "members": [{"member": "HfF₄(-111)", "note": "[Hf with 4 NMe₂] → [vacancy] + Hf(NMe₂)₄. This slab ends otherwise than ZrF₄'s of the same face, with two terminal F on the site for one, so their difference isn't the element's.", "r²SCAN+rVV10": 2.65, "HSE06-D3(BJ)": 2.34, "ωB97M-V": 2.75}, {"member": "HfF₄(100)", "note": "[Hf with 4 NMe₂] → [vacancy] + Hf(NMe₂)₄. With 4 NMe₂, the Hf atom has moved 2.7 Å from its site, and is already partly removed.", "r²SCAN+rVV10": 3.73, "HSE06-D3(BJ)": 3.39, "rev-vdW-DF2": 2.89, "RPBE": -0.2, "ωB97M-V": 3.9}, {"member": "HfF₄(100) with one added HfF₄ unit", "note": "[Hf with 4 NMe₂] → [vacancy] + Hf(NMe₂)₄. It starts from a rebuilt surface, 0.09 eV below the prepared one in r²SCAN+rVV10, in which the Hf atom has 6 F as neighbours. HSE06-D3(BJ), rev-vdW-DF2 and above all RPBE put the prepared surface below the rebuilt one, which shifts their values wherever only one side is rebuilt. With 4 NMe₂, the Hf atom has moved 2.8 Å from its place in the rebuilt surface, and is already partly removed.", "r²SCAN+rVV10": 3.33, "HSE06-D3(BJ)": 2.95, "rev-vdW-DF2": 2.48, "RPBE": -0.43, "ωB97M-V": 3.36}, {"member": "SnF₄(001)", "note": "[Sn with 4 NMe₂] → [vacancy] + Sn(NMe₂)₄. With 4 NMe₂, the Sn atom has moved 3.3 Å from its site, and is already partly removed. By a learned potential, the surface with 4 NMe₂ on its Sn atom and 4 F fewer is metastable by about 1.0 eV.", "r²SCAN+rVV10": 4.65, "HSE06-D3(BJ)": 4.19, "rev-vdW-DF2": 3.99, "RPBE": 1.18}, {"member": "amorphous HfF₄", "note": "[Hf with 4 NMe₂] → [vacancy] + Hf(NMe₂)₄. With 4 NMe₂, the Hf atom has moved 4.4 Å from its site, and is already partly removed. By a learned potential, the surface with 4 NMe₂ on its Hf atom and 4 F fewer is metastable by about 0.3 eV. Its own record lists a doubt.", "r²SCAN+rVV10": 2.55, "HSE06-D3(BJ)": 2.56, "rev-vdW-DF2": 2.06, "RPBE": 0.06, "ωB97M-V": 2.61}, {"member": "amorphous HfOF₂", "note": "[Hf with 4 NMe₂] → [vacancy] + Hf(NMe₂)₄. It starts from a rebuilt surface, 0.24 eV below the prepared one in r²SCAN+rVV10, in which the Hf atom has moved 2.1 Å and has 6 F and 1 O as neighbours. With 4 NMe₂, 1 of the surface's own F has gone to a new site, and that state's energy includes this, on which the methods can differ much. Its own record lists a doubt.", "r²SCAN+rVV10": 3.57, "HSE06-D3(BJ)": 3.11, "rev-vdW-DF2": 2.5, "RPBE": -1.86, "ωB97M-V": 3.88}, {"member": "amorphous HfO₂ with 6.7 F per nm²", "note": "[Hf with 4 NMe₂] → [vacancy] + Hf(NMe₂)₄. It starts from a rebuilt surface, 0.21 eV below the prepared one in r²SCAN+rVV10, in which the Hf atom has 5 F and 1 O as neighbours. An O and an F beside that atom have traded sites. With 4 NMe₂, 1 of the surface's own O has changed site. That state's energy includes this, on which the methods can differ much. Around the vacancy, 1 of the surface's own O has changed site. That state's energy includes this, on which the methods can differ much. By a learned potential, the surface with 4 NMe₂ on its Hf atom and 4 F fewer is metastable by about 0.8 eV. The whole face can rebuild to a lower form. Its own record lists a doubt.", "r²SCAN+rVV10": 3.78, "HSE06-D3(BJ)": 3.76, "rev-vdW-DF2": 3.07, "RPBE": 0.32, "ωB97M-V": 4.07}, {"member": "amorphous ZrF₄", "note": "[Zr with 4 NMe₂] → [vacancy] + Zr(NMe₂)₄. With 4 NMe₂, the Zr atom has moved 3.0 Å from its site. Its own record lists a doubt.", "r²SCAN+rVV10": 2.96, "HSE06-D3(BJ)": 2.67, "rev-vdW-DF2": 2.25, "ωB97M-V": 3.02}, {"member": "fluorinated anatase TiO₂(101), with 10.3 F per nm²", "note": "[Ti with 4 NMe₂] → [vacancy] + Ti(NMe₂)₄. With 4 NMe₂, 1 of the surface's own O has changed site. That state's energy includes this, on which the methods can differ much. With 4 NMe₂, the Ti atom has moved 4.1 Å from its site, and is already partly removed. With 4 NMe₂, a ligand is mainly bonded to a neighbouring Ti atom. Around the vacancy, 1 of the surface's own O has changed site. That state's energy includes this, on which the methods can differ much. Its own record lists a doubt.", "r²SCAN+rVV10": 3.19, "HSE06-D3(BJ)": 3.31, "rev-vdW-DF2": 2.59, "RPBE": -0.41, "ωB97M-V": 3.28}, {"member": "fluorinated monoclinic HfO₂(-111), with 18.3 F per nm²", "note": "[Hf with 4 NMe₂] → [vacancy] + Hf(NMe₂)₄. It starts from a rebuilt surface, 1.19 eV below the prepared one in r²SCAN+rVV10, in which the Hf atom has already come out onto the surface, 6.3 Å from its site, and has 6 F as neighbours. An O and an F have also traded sites 8 Å from that atom, which gives 0.2 eV of that gain. With 4 NMe₂, 1 of the surface's own O has changed site. That state's energy includes this, on which the methods can differ much. With 4 NMe₂, the Hf atom has moved 6.2 Å from its place in the rebuilt surface. The whole face can rebuild to a lower form. Its own record lists a doubt.", "r²SCAN+rVV10": 3.39, "HSE06-D3(BJ)": 3.14, "rev-vdW-DF2": 2.47, "RPBE": -1.24, "ωB97M-V": 3.65}, {"member": "fluorinated monoclinic ZrO₂(-111), with 18.0 F per nm²", "note": "[Zr with 4 NMe₂] → [vacancy] + Zr(NMe₂)₄. It starts from a rebuilt surface, 0.85 eV below the prepared one in r²SCAN+rVV10, in which the Zr atom has already come out onto the surface, 6.4 Å from its site, and has 6 F as neighbours. An O and an F have also traded sites 8 Å from that atom, which gives 0.2 eV of that gain. With 4 NMe₂, 1 of the surface's own O has changed site. That state's energy includes this, on which the methods can differ much. With 4 NMe₂, the Zr atom has moved 6.2 Å from its place in the rebuilt surface. The whole face can rebuild to a lower form. Its own record lists a doubt.", "r²SCAN+rVV10": 3.43, "HSE06-D3(BJ)": 3.26, "rev-vdW-DF2": 2.61, "RPBE": -1.14, "ωB97M-V": 3.66}, {"member": "fluorinated rutile SnO₂(110), with 9.3 F per nm²", "note": "One of its states wasn't found as a sound minimum, though it may have one."}, {"member": "β-ZrF₄(-111)", "note": "[Zr with 4 NMe₂] → [vacancy] + Zr(NMe₂)₄. With 4 NMe₂, the Zr atom has moved 2.6 Å from its site, and is already partly removed. By a learned potential, the surface with 4 NMe₂ on its Zr atom and 4 F fewer is metastable by about 0.3 eV.", "r²SCAN+rVV10": 2.78, "HSE06-D3(BJ)": 2.76, "rev-vdW-DF2": 2.25, "RPBE": -0.47, "ωB97M-V": 2.81}, {"member": "β-ZrF₄(100)", "note": "[Zr with 4 NMe₂] → [vacancy] + Zr(NMe₂)₄. With 4 NMe₂, the Zr atom has moved 2.7 Å from its site, and is already partly removed. By a learned potential, the surface with 4 NMe₂ on its Zr atom and 4 F fewer is metastable by about 0.2 eV.", "r²SCAN+rVV10": 3.61, "HSE06-D3(BJ)": 3.31, "rev-vdW-DF2": 2.83, "RPBE": -0.24, "ωB97M-V": 3.73}, {"member": "β-ZrF₄(100) with one added ZrF₄ unit", "note": "[Zr with 4 NMe₂] → [vacancy] + Zr(NMe₂)₄. It starts from a rebuilt surface, 0.06 eV below the prepared one in r²SCAN+rVV10, in which the Zr atom has 6 F as neighbours. HSE06-D3(BJ), rev-vdW-DF2 and above all RPBE put the prepared surface below the rebuilt one, which shifts their values wherever only one side is rebuilt. With 4 NMe₂, the Zr atom has moved 2.8 Å from its place in the rebuilt surface, and is already partly removed.", "r²SCAN+rVV10": 3.25, "HSE06-D3(BJ)": 2.94, "rev-vdW-DF2": 2.47, "RPBE": -0.43, "ωB97M-V": 3.24}]}, {"quantity": "the energy of the whole removal from this site, in eV", "methods_and_checks": ["A model of a step in thermal atomic layer etching. Materials and reagents are varied systematically, so this pair needn't be a known or workable etch. Each value is the energy of its equation's right side less the left, so a large positive one is a very unfavourable step. What isn't in square brackets is a gas. Each gas is the one written molecule, though some would condense or form dimers, as those of Al and Ga do strongly. Plane-wave PAW DFT, with no zero-point terms. Learned potentials proposed the structures, r²SCAN+rVV10 converged them, and any other method is a single point on those. RPBE has no dispersion term, so can put a state that dispersion binds, as it does a large adsorbed molecule, far too high. This sort missed our check against the temperatures at which chlorosilanes and TiCl₄ begin to etch fluoride powders, which tests only an order. Over 17 cases, the energy of an atom's whole removal from one flat face in r²SCAN+rVV10 put 28 of 38 like pairs (74%) in the measured order, where the mark was 75% and chance gives 50%. Those cases rest on seven slabs, and no other ligand or sort of surface was tested. With two or more ligands on the atom, one search alone can miss a far lower form. "], "members": [{"member": "HfF₄(-111)", "note": "[surface] + 4 HNMe₂ → [vacancy] + Hf(NMe₂)₄ + 4 HF. This slab ends otherwise than ZrF₄'s of the same face, with two terminal F on the site for one, so their difference isn't the element's.", "r²SCAN+rVV10": 7.73, "HSE06-D3(BJ)": 7.3, "rev-vdW-DF2": 6.91, "RPBE": 6.37, "ωB97M-V": 7.67}, {"member": "HfF₄(100)", "note": "[surface] + 4 HNMe₂ → [vacancy] + Hf(NMe₂)₄ + 4 HF.", "r²SCAN+rVV10": 8.42, "HSE06-D3(BJ)": 7.73, "rev-vdW-DF2": 7.25, "RPBE": 6.02, "ωB97M-V": 8.4}, {"member": "HfF₄(100) with one added HfF₄ unit", "note": "[surface] + 4 HNMe₂ → [vacancy] + Hf(NMe₂)₄ + 4 HF. It starts from a rebuilt surface, 0.09 eV below the prepared one in r²SCAN+rVV10, in which the Hf atom has 6 F as neighbours. HSE06-D3(BJ), rev-vdW-DF2 and above all RPBE put the prepared surface below the rebuilt one, which shifts their values wherever only one side is rebuilt.", "r²SCAN+rVV10": 6.99, "HSE06-D3(BJ)": 6.11, "rev-vdW-DF2": 5.83, "ωB97M-V": 6.98}, {"member": "SnF₄(001)", "note": "[surface] + 4 HNMe₂ → [vacancy] + Sn(NMe₂)₄ + 4 HF.", "r²SCAN+rVV10": 6.94, "HSE06-D3(BJ)": 6.07, "rev-vdW-DF2": 5.4, "RPBE": 4.42, "ωB97M-V": 6.43}, {"member": "amorphous HfF₄", "note": "[surface] + 4 HNMe₂ → [vacancy] + Hf(NMe₂)₄ + 4 HF. Its own record lists a doubt.", "r²SCAN+rVV10": 7.77, "HSE06-D3(BJ)": 7.23, "rev-vdW-DF2": 6.79, "RPBE": 5.92, "ωB97M-V": 7.77}, {"member": "amorphous HfOF₂", "note": "[surface] + 4 HNMe₂ → [vacancy] + Hf(NMe₂)₄ + 4 HF. It starts from a rebuilt surface, 0.24 eV below the prepared one in r²SCAN+rVV10, in which the Hf atom has moved 2.1 Å and has 6 F and 1 O as neighbours. Its own record lists a doubt.", "r²SCAN+rVV10": 7.96, "HSE06-D3(BJ)": 7.15, "rev-vdW-DF2": 6.81, "RPBE": 5.43, "ωB97M-V": 8.0}, {"member": "amorphous HfO₂ with 6.7 F per nm²", "note": "[surface] + 4 HNMe₂ → [vacancy] + Hf(NMe₂)₄ + 4 HF. It starts from a rebuilt surface, 0.21 eV below the prepared one in r²SCAN+rVV10, in which the Hf atom has 5 F and 1 O as neighbours. An O and an F beside that atom have traded sites. Around the vacancy, 1 of the surface's own O has changed site. That state's energy includes this, on which the methods can differ much. The whole face can rebuild to a lower form. Its own record lists a doubt.", "r²SCAN+rVV10": 9.3, "HSE06-D3(BJ)": 8.77, "rev-vdW-DF2": 8.19, "RPBE": 7.18, "ωB97M-V": 9.38}, {"member": "amorphous ZrF₄", "note": "[surface] + 4 HNMe₂ → [vacancy] + Zr(NMe₂)₄ + 4 HF. Its own record lists a doubt.", "r²SCAN+rVV10": 7.89, "HSE06-D3(BJ)": 7.36, "rev-vdW-DF2": 7.09, "RPBE": 6.67, "ωB97M-V": 7.9}, {"member": "fluorinated anatase TiO₂(101), with 10.3 F per nm²", "note": "[surface] + 4 HNMe₂ → [vacancy] + Ti(NMe₂)₄ + 4 HF. Around the vacancy, 1 of the surface's own O has changed site. That state's energy includes this, on which the methods can differ much. Its own record lists a doubt.", "r²SCAN+rVV10": 7.67, "HSE06-D3(BJ)": 7.39, "rev-vdW-DF2": 6.72, "RPBE": 5.76, "ωB97M-V": 7.59}, {"member": "fluorinated monoclinic HfO₂(-111), with 18.3 F per nm²", "note": "[surface] + 4 HNMe₂ → [vacancy] + Hf(NMe₂)₄ + 4 HF. It starts from a rebuilt surface, 1.19 eV below the prepared one in r²SCAN+rVV10, in which the Hf atom has already come out onto the surface, 6.3 Å from its site, and has 6 F as neighbours. An O and an F have also traded sites 8 Å from that atom, which gives 0.2 eV of that gain. The whole face can rebuild to a lower form. Its own record lists a doubt.", "r²SCAN+rVV10": 7.55, "HSE06-D3(BJ)": 7.09, "rev-vdW-DF2": 6.75, "RPBE": 6.24, "ωB97M-V": 7.58}, {"member": "fluorinated monoclinic ZrO₂(-111), with 18.0 F per nm²", "note": "[surface] + 4 HNMe₂ → [vacancy] + Zr(NMe₂)₄ + 4 HF. It starts from a rebuilt surface, 0.85 eV below the prepared one in r²SCAN+rVV10, in which the Zr atom has already come out onto the surface, 6.4 Å from its site, and has 6 F as neighbours. An O and an F have also traded sites 8 Å from that atom, which gives 0.2 eV of that gain. The whole face can rebuild to a lower form. Its own record lists a doubt.", "r²SCAN+rVV10": 7.57, "HSE06-D3(BJ)": 7.09, "rev-vdW-DF2": 6.8, "RPBE": 6.22, "ωB97M-V": 7.63}, {"member": "fluorinated rutile SnO₂(110), with 9.3 F per nm²", "note": "[surface] + 4 HNMe₂ → [vacancy] + Sn(NMe₂)₄ + 4 HF. Its own record lists a doubt.", "r²SCAN+rVV10": 8.34, "HSE06-D3(BJ)": 7.76, "rev-vdW-DF2": 6.82, "RPBE": 5.62, "ωB97M-V": 8.12}, {"member": "β-ZrF₄(-111)", "note": "[surface] + 4 HNMe₂ → [vacancy] + Zr(NMe₂)₄ + 4 HF.", "r²SCAN+rVV10": 7.66, "HSE06-D3(BJ)": 7.05, "rev-vdW-DF2": 6.73, "RPBE": 5.86, "ωB97M-V": 7.67}, {"member": "β-ZrF₄(100)", "note": "[surface] + 4 HNMe₂ → [vacancy] + Zr(NMe₂)₄ + 4 HF.", "r²SCAN+rVV10": 8.37, "HSE06-D3(BJ)": 7.73, "rev-vdW-DF2": 7.27, "RPBE": 5.99, "ωB97M-V": 8.42}, {"member": "β-ZrF₄(100) with one added ZrF₄ unit", "note": "[surface] + 4 HNMe₂ → [vacancy] + Zr(NMe₂)₄ + 4 HF. It starts from a rebuilt surface, 0.06 eV below the prepared one in r²SCAN+rVV10, in which the Zr atom has 6 F as neighbours. HSE06-D3(BJ), rev-vdW-DF2 and above all RPBE put the prepared surface below the rebuilt one, which shifts their values wherever only one side is rebuilt.", "r²SCAN+rVV10": 7.02, "HSE06-D3(BJ)": 6.17, "rev-vdW-DF2": 5.92, "ωB97M-V": 7.04}]}, {"quantity": "the energy of the whole removal from the bulk crystal, in eV", "methods_and_checks": ["A model of a step in thermal atomic layer etching. Materials and reagents are varied systematically, so this pair needn't be a known or workable etch. Each value is the energy of its equation's right side less the left, so a large positive one is a very unfavourable step. What isn't in square brackets is a gas. Each gas is the one written molecule, though some would condense or form dimers, as those of Al and Ga do strongly. Plane-wave PAW DFT, with no zero-point terms. Learned potentials proposed the structures, r²SCAN+rVV10 converged them, and any other method is a single point on those. RPBE has no dispersion term, so can put a state that dispersion binds, as it does a large adsorbed molecule, far too high. This sort missed our check against the temperatures at which chlorosilanes and TiCl₄ begin to etch fluoride powders, which tests only an order. Over 17 cases, the energy of an atom's whole removal from one flat face in r²SCAN+rVV10 put 28 of 38 like pairs (74%) in the measured order, where the mark was 75% and chance gives 50%. Those cases rest on seven slabs, and no other ligand or sort of surface was tested. With two or more ligands on the atom, one search alone can miss a far lower form. "], "members": [{"member": "HfF₄(-111)", "note": "[Hf's share of the crystal] + 4 HNMe₂ → Hf(NMe₂)₄ + 4 HF. It doesn't depend on the face.", "r²SCAN+rVV10": 7.5, "HSE06-D3(BJ)": 6.89, "rev-vdW-DF2": 6.54, "RPBE": 5.7, "ωB97M-V": 7.49}, {"member": "HfF₄(100)", "note": "[Hf's share of the crystal] + 4 HNMe₂ → Hf(NMe₂)₄ + 4 HF. It doesn't depend on the face.", "r²SCAN+rVV10": 7.5, "HSE06-D3(BJ)": 6.89, "rev-vdW-DF2": 6.54, "RPBE": 5.7, "ωB97M-V": 7.49}, {"member": "HfF₄(100) with one added HfF₄ unit", "note": "[Hf's share of the crystal] + 4 HNMe₂ → Hf(NMe₂)₄ + 4 HF. It doesn't depend on the face.", "r²SCAN+rVV10": 7.5, "HSE06-D3(BJ)": 6.89, "rev-vdW-DF2": 6.54, "RPBE": 5.7, "ωB97M-V": 7.49}, {"member": "SnF₄(001)", "note": "[Sn's share of the crystal] + 4 HNMe₂ → Sn(NMe₂)₄ + 4 HF. It doesn't depend on the face.", "r²SCAN+rVV10": 4.51, "HSE06-D3(BJ)": 3.77, "rev-vdW-DF2": 3.59, "RPBE": 3.24, "ωB97M-V": 4.09}, {"member": "β-ZrF₄(-111)", "note": "[Zr's share of the crystal] + 4 HNMe₂ → Zr(NMe₂)₄ + 4 HF. It doesn't depend on the face.", "r²SCAN+rVV10": 7.51, "HSE06-D3(BJ)": 6.92, "rev-vdW-DF2": 6.59, "RPBE": 5.71, "ωB97M-V": 7.55}, {"member": "β-ZrF₄(100)", "note": "[Zr's share of the crystal] + 4 HNMe₂ → Zr(NMe₂)₄ + 4 HF. It doesn't depend on the face.", "r²SCAN+rVV10": 7.51, "HSE06-D3(BJ)": 6.92, "rev-vdW-DF2": 6.59, "RPBE": 5.71, "ωB97M-V": 7.55}, {"member": "β-ZrF₄(100) with one added ZrF₄ unit", "note": "[Zr's share of the crystal] + 4 HNMe₂ → Zr(NMe₂)₄ + 4 HF. It doesn't depend on the face.", "r²SCAN+rVV10": 7.51, "HSE06-D3(BJ)": 6.92, "rev-vdW-DF2": 6.59, "RPBE": 5.71, "ωB97M-V": 7.55}], "agreement": {"margin": 0.03, "all methods but RPBE": {"on_each_member's_sign": {"agree": 7, "disagree": 0}, "on_each_pair's_order": {"agree": 6, "disagree": 0, "too_close_to_tell": 15}}, "all methods": {"on_each_member's_sign": {"agree": 7, "disagree": 0}, "on_each_pair's_order": {"agree": 6, "disagree": 0, "too_close_to_tell": 15}}, "HSE06-D3(BJ) against r²SCAN+rVV10": {"on_each_member's_sign": {"agree": 7, "disagree": 0}, "on_each_pair's_order": {"agree": 6, "disagree": 0, "too_close_to_tell": 15}, "mean_difference": -0.62, "mean_absolute_difference_as_percent_of_the_mean_size": 8.8, "mean_absolute_difference_in_changes_between_members_as_percent_of_their_mean_size": 5.6}, "rev-vdW-DF2 against r²SCAN+rVV10": {"on_each_member's_sign": {"agree": 7, "disagree": 0}, "on_each_pair's_order": {"agree": 6, "disagree": 0, "too_close_to_tell": 15}, "mean_difference": -0.937, "mean_absolute_difference_as_percent_of_the_mean_size": 13.2, "mean_absolute_difference_in_changes_between_members_as_percent_of_their_mean_size": 2.7}, "ωB97M-V against r²SCAN+rVV10": {"on_each_member's_sign": {"agree": 7, "disagree": 0}, "on_each_pair's_order": {"agree": 6, "disagree": 0, "too_close_to_tell": 15}, "mean_difference": -0.0471, "mean_absolute_difference_as_percent_of_the_mean_size": 1.2, "mean_absolute_difference_in_changes_between_members_as_percent_of_their_mean_size": 16.9}, "RPBE against r²SCAN+rVV10": {"on_each_member's_sign": {"agree": 7, "disagree": 0}, "on_each_pair's_order": {"agree": 6, "disagree": 0, "too_close_to_tell": 15}, "mean_difference": -1.72, "mean_absolute_difference_as_percent_of_the_mean_size": 24.4, "mean_absolute_difference_in_changes_between_members_as_percent_of_their_mean_size": 17.6}}}, {"quantity": "the energy to take up the last ligand from another reagent, in eV", "methods_and_checks": ["A model of a step in thermal atomic layer etching. Materials and reagents are varied systematically, so this pair needn't be a known or workable etch. Each value is the energy of its equation's right side less the left, so a large positive one is a very unfavourable step. What isn't in square brackets is a gas. Each gas is the one written molecule, though some would condense or form dimers, as those of Al and Ga do strongly. Plane-wave PAW DFT, with no zero-point terms. Learned potentials proposed the structures, r²SCAN+rVV10 converged them, and any other method is a single point on those. RPBE has no dispersion term, so can put a state that dispersion binds, as it does a large adsorbed molecule, far too high. This sort missed our check against the temperatures at which chlorosilanes and TiCl₄ begin to etch fluoride powders, which tests only an order. Over 17 cases, the energy of an atom's whole removal from one flat face in r²SCAN+rVV10 put 28 of 38 like pairs (74%) in the measured order, where the mark was 75% and chance gives 50%. Those cases rest on seven slabs, and no other ligand or sort of surface was tested. With two or more ligands on the atom, one search alone can miss a far lower form. "], "members": [{"member": "HfF₄(-111)", "note": "[Hf with 3 NMe₂] + Ga(NMe₂)₃ → [Hf with 4 NMe₂] + GaF(NMe₂)₂. By a learned potential, the surface with 3 NMe₂ on its Hf atom and 3 F fewer is metastable by about 0.6 eV. This slab ends otherwise than ZrF₄'s of the same face, with two terminal F on the site for one, so their difference isn't the element's.", "r²SCAN+rVV10": 1.56, "HSE06-D3(BJ)": 1.62, "rev-vdW-DF2": 1.65, "RPBE": 2.53, "ωB97M-V": 1.49}, {"member": "HfF₄(100)", "note": "[Hf with 3 NMe₂] + Ga(NMe₂)₃ → [Hf with 4 NMe₂] + GaF(NMe₂)₂. With 3 NMe₂, the Hf atom has moved 2.7 Å from its site, and is already partly removed. With 4 NMe₂, the Hf atom has moved 2.7 Å from its site, and is already partly removed. By a learned potential, the surface with 3 NMe₂ on its Hf atom and 3 F fewer is metastable by about 0.6 eV.", "r²SCAN+rVV10": 0.47, "HSE06-D3(BJ)": 0.45, "rev-vdW-DF2": 0.5, "RPBE": 0.96, "ωB97M-V": 0.43}, {"member": "HfF₄(100) with one added HfF₄ unit", "note": "[Hf with 3 NMe₂] + Ga(NMe₂)₃ → [Hf with 4 NMe₂] + GaF(NMe₂)₂. It starts from a rebuilt surface, 0.09 eV below the prepared one in r²SCAN+rVV10, in which the Hf atom has 6 F as neighbours. HSE06-D3(BJ), rev-vdW-DF2 and above all RPBE put the prepared surface below the rebuilt one, which shifts their values wherever only one side is rebuilt. With 3 NMe₂, the Hf atom has moved 2.3 Å from its place in the rebuilt surface, and is already partly removed. With 4 NMe₂, the Hf atom has moved 2.8 Å from its place in the rebuilt surface, and is already partly removed.", "r²SCAN+rVV10": 0.67, "HSE06-D3(BJ)": 0.63, "rev-vdW-DF2": 0.67, "ωB97M-V": 0.68}, {"member": "SnF₄(001)", "note": "[Sn with 3 NMe₂] + Ga(NMe₂)₃ → [Sn with 4 NMe₂] + GaF(NMe₂)₂. With 3 NMe₂, the Sn atom has moved 2.1 Å from its site, and is already partly removed. With 4 NMe₂, the Sn atom has moved 3.3 Å from its site, and is already partly removed. By a learned potential, the surface with 3 NMe₂ on its Sn atom and 3 F fewer is metastable by about 1.9 eV.", "r²SCAN+rVV10": 0.08, "HSE06-D3(BJ)": -0.17, "rev-vdW-DF2": 0.05, "RPBE": 0.27}, {"member": "amorphous HfF₄", "note": "[Hf with 3 NMe₂] + Ga(NMe₂)₃ → [Hf with 4 NMe₂] + GaF(NMe₂)₂. With 4 NMe₂, the Hf atom has moved 4.4 Å from its site, and is already partly removed. By a learned potential, the surface with 3 NMe₂ on its Hf atom and 3 F fewer is metastable by about 0.5 eV. Its own record lists a doubt.", "r²SCAN+rVV10": 1.47, "HSE06-D3(BJ)": 1.03, "rev-vdW-DF2": 0.99, "RPBE": -0.13, "ωB97M-V": 1.49}, {"member": "amorphous HfOF₂", "note": "[Hf with 3 NMe₂] + Ga(NMe₂)₃ → [Hf with 4 NMe₂] + GaF(NMe₂)₂. It starts from a rebuilt surface, 0.24 eV below the prepared one in r²SCAN+rVV10, in which the Hf atom has moved 2.1 Å and has 6 F and 1 O as neighbours. With 3 NMe₂, 1 of the surface's own F has gone to a new site, and that state's energy includes this, on which the methods can differ much. With 4 NMe₂, 1 of the surface's own F has gone to a new site, and that state's energy includes this, on which the methods can differ much. Its own record lists a doubt.", "r²SCAN+rVV10": 1.04, "HSE06-D3(BJ)": 1.08, "rev-vdW-DF2": 1.15, "RPBE": 2.2, "ωB97M-V": 0.98}, {"member": "amorphous HfO₂ with 6.7 F per nm²", "note": "[Hf with 3 NMe₂] + Ga(NMe₂)₃ → [Hf with 4 NMe₂] + GaF(NMe₂)₂. It starts from a rebuilt surface, 0.21 eV below the prepared one in r²SCAN+rVV10, in which the Hf atom has 5 F and 1 O as neighbours. An O and an F beside that atom have traded sites. With 4 NMe₂, 1 of the surface's own O has changed site. That state's energy includes this, on which the methods can differ much. By a learned potential, the surface with 4 NMe₂ on its Hf atom and 4 F fewer is metastable by about 0.8 eV. The whole face can rebuild to a lower form. Its own record lists a doubt.", "r²SCAN+rVV10": 1.75, "HSE06-D3(BJ)": 1.63, "rev-vdW-DF2": 1.52, "RPBE": 1.44, "ωB97M-V": 1.77}, {"member": "amorphous ZrF₄", "note": "[Zr with 3 NMe₂] + Ga(NMe₂)₃ → [Zr with 4 NMe₂] + GaF(NMe₂)₂. With 3 NMe₂, the Zr atom has moved 2.7 Å from its site. With 4 NMe₂, the Zr atom has moved 3.0 Å from its site. By a learned potential, the surface with 3 NMe₂ on its Zr atom and 3 F fewer is metastable by about 0.8 eV. Its own record lists a doubt.", "r²SCAN+rVV10": 0.99, "HSE06-D3(BJ)": 1.14, "rev-vdW-DF2": 1.15, "ωB97M-V": 0.98}, {"member": "fluorinated anatase TiO₂(101), with 10.3 F per nm²", "note": "[Ti with 3 NMe₂] + Ga(NMe₂)₃ → [Ti with 4 NMe₂] + GaF(NMe₂)₂. With 3 NMe₂, 1 of the surface's own O has changed site. That state's energy includes this, on which the methods can differ much. With 3 NMe₂, the Ti atom has moved 2.7 Å from its site, and is already partly removed. With 4 NMe₂, 1 of the surface's own O has changed site. That state's energy includes this, on which the methods can differ much. With 4 NMe₂, the Ti atom has moved 4.1 Å from its site, and is already partly removed. With 4 NMe₂, a ligand is mainly bonded to a neighbouring Ti atom. By a learned potential, the surface with 3 NMe₂ on its Ti atom and 3 F fewer is metastable by about 0.7 eV. Its own record lists a doubt.", "r²SCAN+rVV10": 0.56, "HSE06-D3(BJ)": 0.49, "rev-vdW-DF2": 0.57, "RPBE": 1.1}, {"member": "fluorinated monoclinic HfO₂(-111), with 18.3 F per nm²", "note": "[Hf with 3 NMe₂] + Ga(NMe₂)₃ → [Hf with 4 NMe₂] + GaF(NMe₂)₂. It starts from a rebuilt surface, 1.19 eV below the prepared one in r²SCAN+rVV10, in which the Hf atom has already come out onto the surface, 6.3 Å from its site, and has 6 F as neighbours. An O and an F have also traded sites 8 Å from that atom, which gives 0.2 eV of that gain. With 3 NMe₂, 1 of the surface's own O has changed site. That state's energy includes this, on which the methods can differ much. With 3 NMe₂, the Hf atom has moved 6.2 Å from its place in the rebuilt surface. With 4 NMe₂, 1 of the surface's own O has changed site. That state's energy includes this, on which the methods can differ much. With 4 NMe₂, the Hf atom has moved 6.2 Å from its place in the rebuilt surface. The whole face can rebuild to a lower form. Its own record lists a doubt.", "r²SCAN+rVV10": 0.61, "HSE06-D3(BJ)": 0.57, "rev-vdW-DF2": 0.6, "ωB97M-V": 0.57}, {"member": "fluorinated monoclinic ZrO₂(-111), with 18.0 F per nm²", "note": "[Zr with 3 NMe₂] + Ga(NMe₂)₃ → [Zr with 4 NMe₂] + GaF(NMe₂)₂. It starts from a rebuilt surface, 0.85 eV below the prepared one in r²SCAN+rVV10, in which the Zr atom has already come out onto the surface, 6.4 Å from its site, and has 6 F as neighbours. An O and an F have also traded sites 8 Å from that atom, which gives 0.2 eV of that gain. With 3 NMe₂, 1 of the surface's own O has changed site. That state's energy includes this, on which the methods can differ much. With 3 NMe₂, the Zr atom has moved 6.3 Å from its place in the rebuilt surface. With 4 NMe₂, 1 of the surface's own O has changed site. That state's energy includes this, on which the methods can differ much. With 4 NMe₂, the Zr atom has moved 6.2 Å from its place in the rebuilt surface. The whole face can rebuild to a lower form. Its own record lists a doubt.", "r²SCAN+rVV10": 0.58, "HSE06-D3(BJ)": 0.55, "rev-vdW-DF2": 0.58, "ωB97M-V": 0.57}, {"member": "fluorinated rutile SnO₂(110), with 9.3 F per nm²", "note": "One of its states wasn't found as a sound minimum, though it may have one."}, {"member": "β-ZrF₄(-111)", "note": "[Zr with 3 NMe₂] + Ga(NMe₂)₃ → [Zr with 4 NMe₂] + GaF(NMe₂)₂. With 3 NMe₂, the Zr atom has moved 2.7 Å from its site, and is already partly removed. With 4 NMe₂, the Zr atom has moved 2.6 Å from its site, and is already partly removed. By a learned potential, the surface with 3 NMe₂ on its Zr atom and 3 F fewer is metastable by about 0.8 eV.", "HSE06-D3(BJ)": 0.44, "rev-vdW-DF2": 0.5, "RPBE": 0.85, "ωB97M-V": 0.61}, {"member": "β-ZrF₄(100)", "note": "[Zr with 3 NMe₂] + Ga(NMe₂)₃ → [Zr with 4 NMe₂] + GaF(NMe₂)₂. With 3 NMe₂, the Zr atom has moved 2.7 Å from its site, and is already partly removed. With 4 NMe₂, the Zr atom has moved 2.7 Å from its site, and is already partly removed. By a learned potential, the surface with 4 NMe₂ on its Zr atom and 4 F fewer is metastable by about 0.2 eV.", "r²SCAN+rVV10": 0.47, "HSE06-D3(BJ)": 0.44, "rev-vdW-DF2": 0.49, "RPBE": 0.91, "ωB97M-V": 0.44}, {"member": "β-ZrF₄(100) with one added ZrF₄ unit", "note": "[Zr with 3 NMe₂] + Ga(NMe₂)₃ → [Zr with 4 NMe₂] + GaF(NMe₂)₂. It starts from a rebuilt surface, 0.06 eV below the prepared one in r²SCAN+rVV10, in which the Zr atom has 6 F as neighbours. HSE06-D3(BJ), rev-vdW-DF2 and above all RPBE put the prepared surface below the rebuilt one, which shifts their values wherever only one side is rebuilt. With 3 NMe₂, the Zr atom has moved 2.3 Å from its place in the rebuilt surface, and is already partly removed. With 4 NMe₂, the Zr atom has moved 2.8 Å from its place in the rebuilt surface, and is already partly removed.", "r²SCAN+rVV10": 0.73, "HSE06-D3(BJ)": 0.66, "rev-vdW-DF2": 0.72, "RPBE": 1.06}]}, {"quantity": "the energy of the whole removal from this site by that reagent, in eV", "methods_and_checks": ["A model of a step in thermal atomic layer etching. Materials and reagents are varied systematically, so this pair needn't be a known or workable etch. Each value is the energy of its equation's right side less the left, so a large positive one is a very unfavourable step. What isn't in square brackets is a gas. Each gas is the one written molecule, though some would condense or form dimers, as those of Al and Ga do strongly. Plane-wave PAW DFT, with no zero-point terms. Learned potentials proposed the structures, r²SCAN+rVV10 converged them, and any other method is a single point on those. RPBE has no dispersion term, so can put a state that dispersion binds, as it does a large adsorbed molecule, far too high. This sort missed our check against the temperatures at which chlorosilanes and TiCl₄ begin to etch fluoride powders, which tests only an order. Over 17 cases, the energy of an atom's whole removal from one flat face in r²SCAN+rVV10 put 28 of 38 like pairs (74%) in the measured order, where the mark was 75% and chance gives 50%. Those cases rest on seven slabs, and no other ligand or sort of surface was tested. With two or more ligands on the atom, one search alone can miss a far lower form. "], "members": [{"member": "HfF₄(-111)", "note": "[surface] + 4 Ga(NMe₂)₃ → [vacancy] + Hf(NMe₂)₄ + 4 GaF(NMe₂)₂. This slab ends otherwise than ZrF₄'s of the same face, with two terminal F on the site for one, so their difference isn't the element's.", "r²SCAN+rVV10": 4.79, "HSE06-D3(BJ)": 4.57, "rev-vdW-DF2": 4.14, "RPBE": 2.73, "ωB97M-V": 4.88}, {"member": "HfF₄(100)", "note": "[surface] + 4 Ga(NMe₂)₃ → [vacancy] + Hf(NMe₂)₄ + 4 GaF(NMe₂)₂.", "r²SCAN+rVV10": 5.48, "HSE06-D3(BJ)": 5.0, "rev-vdW-DF2": 4.48, "RPBE": 2.37, "ωB97M-V": 5.61}, {"member": "HfF₄(100) with one added HfF₄ unit", "note": "[surface] + 4 Ga(NMe₂)₃ → [vacancy] + Hf(NMe₂)₄ + 4 GaF(NMe₂)₂. It starts from a rebuilt surface, 0.09 eV below the prepared one in r²SCAN+rVV10, in which the Hf atom has 6 F as neighbours. HSE06-D3(BJ), rev-vdW-DF2 and above all RPBE put the prepared surface below the rebuilt one, which shifts their values wherever only one side is rebuilt.", "r²SCAN+rVV10": 4.05, "HSE06-D3(BJ)": 3.38, "rev-vdW-DF2": 3.06, "ωB97M-V": 4.19}, {"member": "SnF₄(001)", "note": "[surface] + 4 Ga(NMe₂)₃ → [vacancy] + Sn(NMe₂)₄ + 4 GaF(NMe₂)₂.", "r²SCAN+rVV10": 4.0, "HSE06-D3(BJ)": 3.34, "rev-vdW-DF2": 2.63, "RPBE": 0.77, "ωB97M-V": 3.63}, {"member": "amorphous HfF₄", "note": "[surface] + 4 Ga(NMe₂)₃ → [vacancy] + Hf(NMe₂)₄ + 4 GaF(NMe₂)₂. Its own record lists a doubt.", "r²SCAN+rVV10": 4.83, "HSE06-D3(BJ)": 4.5, "rev-vdW-DF2": 4.02, "RPBE": 2.28, "ωB97M-V": 4.98}, {"member": "amorphous HfOF₂", "note": "[surface] + 4 Ga(NMe₂)₃ → [vacancy] + Hf(NMe₂)₄ + 4 GaF(NMe₂)₂. It starts from a rebuilt surface, 0.24 eV below the prepared one in r²SCAN+rVV10, in which the Hf atom has moved 2.1 Å and has 6 F and 1 O as neighbours. Its own record lists a doubt.", "r²SCAN+rVV10": 5.02, "HSE06-D3(BJ)": 4.42, "rev-vdW-DF2": 4.04, "ωB97M-V": 5.21}, {"member": "amorphous HfO₂ with 6.7 F per nm²", "note": "[surface] + 4 Ga(NMe₂)₃ → [vacancy] + Hf(NMe₂)₄ + 4 GaF(NMe₂)₂. It starts from a rebuilt surface, 0.21 eV below the prepared one in r²SCAN+rVV10, in which the Hf atom has 5 F and 1 O as neighbours. An O and an F beside that atom have traded sites. Around the vacancy, 1 of the surface's own O has changed site. That state's energy includes this, on which the methods can differ much. The whole face can rebuild to a lower form. Its own record lists a doubt.", "r²SCAN+rVV10": 6.36, "HSE06-D3(BJ)": 6.04, "rev-vdW-DF2": 5.42, "RPBE": 3.54, "ωB97M-V": 6.59}, {"member": "amorphous ZrF₄", "note": "[surface] + 4 Ga(NMe₂)₃ → [vacancy] + Zr(NMe₂)₄ + 4 GaF(NMe₂)₂. Its own record lists a doubt.", "r²SCAN+rVV10": 4.95, "HSE06-D3(BJ)": 4.63, "rev-vdW-DF2": 4.33, "ωB97M-V": 5.11}, {"member": "fluorinated anatase TiO₂(101), with 10.3 F per nm²", "note": "[surface] + 4 Ga(NMe₂)₃ → [vacancy] + Ti(NMe₂)₄ + 4 GaF(NMe₂)₂. Around the vacancy, 1 of the surface's own O has changed site. That state's energy includes this, on which the methods can differ much. Its own record lists a doubt.", "r²SCAN+rVV10": 4.73, "HSE06-D3(BJ)": 4.66, "rev-vdW-DF2": 3.95, "RPBE": 2.12, "ωB97M-V": 4.8}, {"member": "fluorinated monoclinic HfO₂(-111), with 18.3 F per nm²", "note": "[surface] + 4 Ga(NMe₂)₃ → [vacancy] + Hf(NMe₂)₄ + 4 GaF(NMe₂)₂. It starts from a rebuilt surface, 1.19 eV below the prepared one in r²SCAN+rVV10, in which the Hf atom has already come out onto the surface, 6.3 Å from its site, and has 6 F as neighbours. An O and an F have also traded sites 8 Å from that atom, which gives 0.2 eV of that gain. The whole face can rebuild to a lower form. Its own record lists a doubt.", "r²SCAN+rVV10": 4.61, "HSE06-D3(BJ)": 4.36, "rev-vdW-DF2": 3.98, "RPBE": 2.59, "ωB97M-V": 4.79}, {"member": "fluorinated monoclinic ZrO₂(-111), with 18.0 F per nm²", "note": "[surface] + 4 Ga(NMe₂)₃ → [vacancy] + Zr(NMe₂)₄ + 4 GaF(NMe₂)₂. It starts from a rebuilt surface, 0.85 eV below the prepared one in r²SCAN+rVV10, in which the Zr atom has already come out onto the surface, 6.4 Å from its site, and has 6 F as neighbours. An O and an F have also traded sites 8 Å from that atom, which gives 0.2 eV of that gain. The whole face can rebuild to a lower form. Its own record lists a doubt.", "r²SCAN+rVV10": 4.63, "HSE06-D3(BJ)": 4.36, "rev-vdW-DF2": 4.03, "RPBE": 2.58, "ωB97M-V": 4.84}, {"member": "fluorinated rutile SnO₂(110), with 9.3 F per nm²", "note": "[surface] + 4 Ga(NMe₂)₃ → [vacancy] + Sn(NMe₂)₄ + 4 GaF(NMe₂)₂. Its own record lists a doubt.", "r²SCAN+rVV10": 5.4, "HSE06-D3(BJ)": 5.03, "rev-vdW-DF2": 4.05, "RPBE": 1.97, "ωB97M-V": 5.32}, {"member": "β-ZrF₄(-111)", "note": "[surface] + 4 Ga(NMe₂)₃ → [vacancy] + Zr(NMe₂)₄ + 4 GaF(NMe₂)₂.", "r²SCAN+rVV10": 4.72, "HSE06-D3(BJ)": 4.31, "rev-vdW-DF2": 3.96, "RPBE": 2.21, "ωB97M-V": 4.88}, {"member": "β-ZrF₄(100)", "note": "[surface] + 4 Ga(NMe₂)₃ → [vacancy] + Zr(NMe₂)₄ + 4 GaF(NMe₂)₂.", "r²SCAN+rVV10": 5.42, "HSE06-D3(BJ)": 5.0, "rev-vdW-DF2": 4.5, "RPBE": 2.34, "ωB97M-V": 5.63}, {"member": "β-ZrF₄(100) with one added ZrF₄ unit", "note": "[surface] + 4 Ga(NMe₂)₃ → [vacancy] + Zr(NMe₂)₄ + 4 GaF(NMe₂)₂. It starts from a rebuilt surface, 0.06 eV below the prepared one in r²SCAN+rVV10, in which the Zr atom has 6 F as neighbours. HSE06-D3(BJ), rev-vdW-DF2 and above all RPBE put the prepared surface below the rebuilt one, which shifts their values wherever only one side is rebuilt.", "r²SCAN+rVV10": 4.07, "HSE06-D3(BJ)": 3.43, "rev-vdW-DF2": 3.15, "ωB97M-V": 4.25}]}]}